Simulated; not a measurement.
{"formula": "NaAgPbF6", "space_group": "P4_2nm", "property": "orbital make-up of the electronic states", "method": {"name": "r²SCAN, with Löwdin's projections of the states", "program": "our DFT code", "known_error": "In our tests on 61 crystals, our DFT code and VASP agreed within 0.05 eV on a centre and 1 point on a share nine times in ten, but another choice of orbitals often changes a share by 10 to 60% of itself, and typically moves a centre by 0.1 eV, or by 0.3 for an early metal's d and 0.7 for a metal's p."}, "notes": ["Our DFT code projects the states on free atoms' orbitals, made orthogonal by Löwdin's method, and our own script averages over energy, so counts and shares are approximate.", "A shell's centre is the mean energy of the middle 80% of its filled states, over all its element's atoms, and its marks are the means around their 10% and 90% points. Its count includes its share of the bonds, so a formally empty shell has one too.", "What a shell has below the lowest energy that is counted, as in the 2s bands of N, O and F, is left out, so its count can be short.", "Energies are from the valence-band top, and states are counted down to −12 eV, or −17 for Pb 6s. A shell may have gaps between its marks, so its centre is a mean and needn't be a level. Weight in a distant band can pull a mark far out, and the centre too.", "The shares of the highest filled and the lowest empty state are means over any states that are degenerate with them. Those within 0.3 eV can differ, since a flatter band nearby can outweigh that state.", "The rest of the states lies in shells that aren't named, such as most elements' outer s, or in no orbital, as between the atoms. Most metals' empty p shells aren't projected on, so their neighbours' counts and shares take in part of that weight.", "These states are calculated without spin–orbit coupling, which would split Pb 6p.", "The remaining notes are on the crystal's structure and ground state.", "r²SCAN puts Cu's and Ag's filled d levels too high, so such a compound's gap is typically 1 to 2 eV too narrow, and can close."], "values": {"filled_shells": {"Ag 4d": {"electrons_per_atom": 9.9, "centre_eV": -0.75, "lower_mark_eV": -2.5, "upper_mark_eV": -0.2}, "Pb 6s": {"electrons_per_atom": 0.8, "centre_eV": -8.43, "lower_mark_eV": -8.5, "upper_mark_eV": -6.4}, "Pb 6p": {"electrons_per_atom": 0.7, "centre_eV": -5.28, "lower_mark_eV": -5.6, "upper_mark_eV": -3.9}, "F 2p": {"electrons_per_atom": 5.6, "centre_eV": -3.94, "lower_mark_eV": -5.6, "upper_mark_eV": -3.2}}, "shares_within_0.3_eV_of_the_valence_band_top_percent": {"Ag 4d": 81, "F 2p": 16, "Pb 6s": 1, "the rest": 2}, "shares_within_0.3_eV_of_the_conduction_band_bottom_percent": {"Pb 6s": 34, "F 2p": 31, "Ag 4d": 1, "the rest": 33}, "shares_of_the_highest_filled_state_percent": {"Ag 4d": 79, "F 2p": 19, "the rest": 1}, "shares_of_the_lowest_empty_state_percent": {"Pb 6s": 32, "F 2p": 28, "the rest": 39}}, "structure": {"cell": {"a": 5.215, "c": 10.57}, "sites": [["Na", "2a", 0, 0, 0], ["Ag", "2a", 0, 0, 0.3304], ["Pb", "2a", 0, 0, 0.6643], ["F", "4c", 0.1836, 0.1836, 0.8156], ["F", "4c", 0.1945, 0.1945, 0.5208], ["F", "4c", 0.2171, 0.2171, 0.1584]], "relaxed_in": "r²SCAN", "starting_structure": "a calculated one from the Alexandria database"}, "ground_state": {"method": "r²SCAN", "program": "our DFT code", "energy_above_hull_meV_per_atom": 20, "magnetic_order": "none"}, "run_times": {"this_property": ["Our DFT code, r²SCAN single point with density of states (18 atoms, 108 k-points, 726-point k-mesh for the density of states): 67 s on 16 vCPUs (Intel Xeon)."]}}